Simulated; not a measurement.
{"formula": "HfCoSb", "space_group": "F-43m", "property": "relaxed structure and formation energy", "method": {"name": "r²SCAN", "program": "dft", "known_error": "On compounds other than oxides and halides in our tests, it missed measured formation enthalpies by 0.06 eV per atom and volumes by 1.6% on average. Its competing phases and elements may have used one too. Put on one zero, their energies agreed within 0.13 meV per atom in nine of ten, but about one magnetic run in fifty ended in another state."}, "notes": ["A learned potential took the relaxation's first steps, and DFT finished it. No distortion of lower symmetry was looked for, except any that an order of spins or orbitals brings, so the crystal may be unstable against one.", "The values with spin–orbit coupling rest on a further run, with no atom moved. All the others leave it out.", "The hull is built from a list of measured and predicted phases of these elements, in the same method. Most of those were relaxed by a learned potential and then loosely by DFT, which in a few left the potential's cell as it was.", "In our tests the cohesive energies of 22 transition metals missed by 0.4 eV per atom on average, and a compound carries its elements' errors in proportion.", "r²SCAN puts the magnetic metals Cr, Fe and Co too low in energy beside many of their compounds, so one that has been made can seem unstable, most of all where that element is among its competing phases. In our tests, the formation energies of CoSb, Co₂P, Zr₂Co, HfCo₂, FeGe, FeSi and Cr₃Si lay about 0.1 to 0.2 eV per atom above measured ones, but those of Pt's alloys with Cr or Fe (CrPt₃, FePt, FePt₃ and Fe₃Pt) lay about as far below.", "The gap in r²SCAN is typically 20 to 30% too narrow, by our tests."], "structure": {"cell": {"a": 6.028}, "sites": [["Hf", "4a", 0, 0, 0], ["Co", "4c", 0.25, 0.25, 0.25], ["Sb", "4b", 0.5, 0.5, 0.5]], "relaxed_in": "r²SCAN", "before_relaxation": {"source": "a calculated one from the Open Quantum Materials Database", "space_group": "F-43m", "cell": {"a": 6.056}, "sites": [["Hf", "4a", 0, 0, 0], ["Co", "4c", 0.25, 0.25, 0.25], ["Sb", "4b", 0.5, 0.5, 0.5]]}}, "values": {"formation_energy_eV_per_atom": -0.693, "energy_above_hull_meV_per_atom": 0, "cohesive_energy_eV_per_atom": 5.24, "band_gap_eV": 1.3, "gap_is_direct": false, "least_direct_gap_eV": 2.05, "density_g_per_cm3": 10.89, "volume_Å3_per_atom": 18.26, "magnetic_order": "none", "formation_energy_with_spin_orbit_eV_per_atom": -0.69, "band_gap_with_spin_orbit_eV": 1.27, "least_direct_gap_with_spin_orbit_eV": 2.01, "dimensions_of_bonding": 3, "is_polar": false, "nearest_neighbours_Å": {"Co–Sb": 2.61, "Hf–Co": 2.61}, "neighbours": {"Hf": "4 Co at 2.61 Å and 6 Sb at 3.01 Å", "Co": "4 Hf at 2.61 Å and 4 Sb at 2.61 Å", "Sb": "4 Co at 2.61 Å and 6 Hf at 3.01 Å"}, "lowest_mixture_of_other_formulas": [{"formula": "Co2HfSb", "space_group": "P6_3/mmc", "share_of_atoms": 0.667, "formation_energy_eV_per_atom": -0.341, "structure_is_by_analogy": true}, {"formula": "HfSb", "space_group": "Cmcm", "share_of_atoms": 0.333, "formation_energy_eV_per_atom": -0.624, "structure_is_from": "the Materials Project"}], "energy_above_that_mixture_meV_per_atom": -258}, "measured": ["The measured thermal conductivity of the lattice is 11.9 W/(m K), less the electrons' share (assessed by Gurunathan et al., arXiv:2205.01520, 2022).", "Another published value of the thermal conductivity of the lattice is 17 W/(m K), at 300 K (quoted by Toher et al., arXiv:1407.7789, 2014)."], "notes_on_the_results": {"notes": ["The formation energy is relative to hcp Hf, ferromagnetic fcc Co (lower in r²SCAN than its usual form) and rhombohedral Sb.", "Another structure of this formula, one built by analogy with a form of HfCoAs, in space group Pnma, lies 291 meV per atom above the crystal.", "The relaxed crystal is itself among the listed phases, one from OQMD.", "No moments survive from a start with parallel spins.", "The band gap is indirect, from L to X. The least direct gap lies at X."]}, "run_times": {"relaxation_and_ground_state": ["The learned potential PET-OMat, first guess at the structure, which DFT may not use (3 atoms): 8 s on 4 vCPUs (Intel Xeon).", "r²SCAN single point, 3 runs (3 atoms): from 3 s (5×5×5 k-mesh) to 5 s (9×9×9 k-mesh) on 4 vCPUs (AMD EPYC), summing to 12 s.", "r²SCAN relaxation (3 atoms, 6×6×6 k-mesh, 4 steps): 4 s on 4 vCPUs (AMD EPYC).", "r²SCAN single point with band energies, 3 runs (3 atoms, 6×6×6 k-mesh): from 3 s (bands at 16 k-points) to 5 s (bands at 19 k-points) on 4 vCPUs (AMD EPYC), summing to 13 s.", "r²SCAN+SOC single point with band energies (3 atoms, 5×5×5 k-mesh, bands at 8 k-points): 5 s on 4 vCPUs (AMD EPYC).", "Together these used 2.8 vCPU-minutes."]}}